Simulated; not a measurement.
{"formula": "BaZrS3", "space_group": "Pnma", "property": "point defect", "of": {"defect": "Zr on Ba's site"}, "method": {"name": "r²SCAN+rVV10 supercell at one k-point, searched from several starting structures in PBEsol, corrected for its size, and set against HSE06's band edges", "program": "VASP 6.6.1, with our DFT code for the band edges and the permittivity, and pydefect 0.10.1 for the correction", "known_error": "This sort of defect wasn't checked systematically, but donors' levels deeper than 0.1 eV were 0.4 eV from measured ones on average, and anion vacancies' 0.6 eV; formation energies were 0.5 eV off for Schottky and Frenkel pairs, nearly all in halides, and a like calculation of neutral oxygen vacancies was 0.8 eV off."}, "notes": ["Charges from +2 to 0 were calculated, in a supercell of 60 atoms whose images lie 10.0 Å apart. There, at one mean-value k-point, away from Γ, VASP relaxed eleven defect structures with PBEsol, and then, with r²SCAN+rVV10, the best at each charge that the defect held. A relaxation stops, often at its first step in the second functional, once it is predicted to gain under 4 meV more in the first or 8 meV in the second, and that gain is counted. One that runs out of steps may have up to 50 meV left. The size correction (after Kumagai and Oba) uses a static permittivity of 59 to 66 by axis.", "Only the nearest neighbours are listed, so longer bonds may be left out.", "The remaining notes are on the crystal's structure and ground state.", "The gap in r²SCAN+rVV10 is typically 20 to 30% too narrow, by our tests."], "caution": "Some of these results are doubtful; see the notes after them.", "values": {"host_band_gap_eV": 1.81, "stable_charges": [2, 1, 0], "further_charges_may_be_stable": true, "transition_levels": [{"charges": "+2/+1", "above_valence_band_eV": 1.8, "below_conduction_band_eV": 0.0, "kind": "shallow donor"}, {"charges": "+1/0", "above_valence_band_eV": 1.81, "below_conduction_band_eV": 0.0, "kind": "shallow donor"}], "formation_energy_with_fermi_level_at_valence_band_top_eV": {"+2": -2.29, "+1": -0.49, "0": 1.31}, "formation_energy_with_fermi_level_in_mid_gap_eV": -0.49, "growth_for_these_energies": {"favours_the_defect": "most", "chemical_potentials_from_elements_at_0_K_eV": {"Zr": -1.99, "Ba": -3.36}, "in_equilibrium_with": ["solid Zr₂S₃ (structure by analogy)"]}, "opposite_growth": {"chemical_potentials_from_elements_at_0_K_eV": {"Zr": -5.53, "Ba": -4.77}, "in_equilibrium_with": ["solid Ba₃Zr₂S₇ from the Materials Project", "solid BaS₃ from the Materials Project"], "adds_to_formation_energy_eV": 2.13}}, "structure": {"cell": {"a": 7.098, "b": 9.993, "c": 7.011}, "sites": [["Ba", "4c", 0.0467, 0.25, 0.4902], ["Zr", "4a", 0, 0, 0], ["S", "4c", 0.4951, 0.25, 0.5633], ["S", "8d", 0.2105, 0.533, 0.7105]], "relaxed_in": "r²SCAN+rVV10", "starting_structure": "a calculated one from the Materials Project"}, "ground_state": {"method": "r²SCAN+rVV10", "program": "our DFT code", "energy_above_hull_meV_per_atom": 0, "magnetic_order": "none"}, "notes_on_the_results": {"notes": ["Aligned by the mean electrostatic potential, HSE06's valence-band top lies 0.35 eV below r²SCAN+rVV10's, and its conduction-band bottom 0.13 eV above r²SCAN+rVV10's, whose gap is 1.33 eV with the supercell's settings. Unless it is said below, a deep level stays put while those edges move, so its depth changes by that edge's shift.", "The level (+2/+1) is shallow: no deeper state of its electron was found by a search that began in PBEsol, and a hydrogen-like model with a calculated band mass of 0.36 free-electron masses binds it by under 0.01 eV. The level (+1/0) is shallow: no deeper state of its electron was found by a search that began in PBEsol, and a hydrogen-like model with a calculated band mass of 0.36 free-electron masses binds it by under 0.01 eV.", "At a charge of +2, it has 6 S at 2.57 to 2.66 Å, where Ba had 8 S at 3.15 to 3.43 Å (of which 3 S are now 4.22 to 4.48 Å away), and lies 1.3 Å off the site, and one S atom has moved 0.9 Å towards the defect's site.", "Where Zr has a partly filled d or f shell, its levels are less sure, since r²SCAN misplaces such a shell. No run was made at a negative charge, since the search stops where PBEsol shows no level of the defect's own for more electrons, so such a state isn't ruled out.", "With the Fermi level less than 1.15 eV above the valence-band top its energy is below zero, so it would form until it had pushed the Fermi level back."]}, "run_times": {"this_property": ["Our DFT code, r²SCAN single point, 2 runs (20 atoms): 14 s (24 k-points) and 29 s (90 k-points) on 4 vCPUs (Intel Xeon 6975P-C).", "Our DFT code, r²SCAN single point with band energies, 4 runs (20 atoms): from 12 s (32 k-points, bands at 4 k-points) to 36 s (24 k-points, bands at 57 k-points) on 4 vCPUs, summing to 1.8 min.", "Our DFT code, HSE06 single point with band energies (20 atoms, 32 k-points, bands at 4 k-points): 2.2 min on 32 vCPUs (AMD EPYC).", "Our DFT code, r²SCAN DFPT Γ-point phonons, permittivity and Born charges with their ground state (20 atoms, 72 k-points, further k-points of its own for the field's response): 2.7 min on 16 vCPUs (AMD EPYC).", "pydefect, finite-size charge corrections, 9 runs: 2 to 4 s each on 4 vCPUs (AMD EPYC), summing to 31 s.", "Its runs, timed or not, include those on the perfect crystal, and any on an element, but not those behind its hull of competing phases."]}}